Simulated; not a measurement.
{"formula": "C6H22N4O16P4Zn4", "space_group": "P-1", "property": "spin–orbit splittings at the band edges", "method": {"name": "r²SCAN with spin–orbit coupling", "program": "dft", "known_error": "In our tests on 11 semiconductors with no atom heavier than tellurium, r²SCAN's split-off energies were typically 5% under the measured ones (in Carrier and Wei, arXiv:cond-mat/0403409), while its gaps are usually too narrow, and its spin splittings have had only one test against measurement (Sakano et al., arXiv:1205.3005)."}, "notes": ["The bands, and so the gap, were made self-consistent with spin–orbit coupling, with no atom moved.", "The crystal has an inversion, which with time reversal keeps every level twofold, so no band's spins are split.", "Coordinates of k are in the reciprocal axes of the conventional cell.", "The remaining notes are on the crystal's structure and ground state.", "The gap in r²SCAN+rVV10 is typically 20 to 30% too narrow, by our tests."], "values": {"r²SCAN_gap_without_the_coupling_eV": 5.02, "r²SCAN_gap_with_the_coupling_eV": 5.02, "valence_top_at": "zone-boundary point k = (0.5, 0, 0)", "conduction_bottom_at": "Γ", "valence_spin_splitting_meV": 0, "valence_spin_splitting_coefficient_α_eV_Å": 0, "conduction_spin_splitting_meV": 0, "conduction_spin_splitting_coefficient_α_eV_Å": 0}, "structure": {"cell": {"a": 8.19, "b": 8.155, "c": 8.943, "alpha": 111.03, "beta": 109.14, "gamma": 104.06}, "sites": [["N", "2i", 0.0409, 0.396, 0.2976], ["N", "2i", 0.2917, 0.78, 0.0882], ["H", "2i", 0.0152, 0.8953, 0.7987], ["H", "2i", 0.0412, 0.203, 0.0682], ["H", "2i", -0.0138, 0.5044, 0.7429], ["H", "2i", 0.0578, 0.3366, 0.5077], ["H", "2i", 0.1721, 0.6915, 0.6299], ["H", "2i", 0.1866, 0.4462, 0.3583], ["H", "2i", 0.1894, 0.7451, 0.1285], ["H", "2i", 0.3057, 0.6571, 0.0165], ["H", "2i", 0.2955, 0.0298, 0.0693], ["H", "2i", 0.3319, 0.8667, 0.9039], ["H", "2i", 0.4175, 0.8745, 0.2079], ["Zn", "2i", 0.208, 0.9726, 0.4663], ["Zn", "2i", 0.4815, 0.4661, 0.2203], ["C", "2i", 0.0212, 0.6021, 0.5634], ["C", "2i", 0.0405, 0.8024, 0.8573], ["C", "2i", 0.249, 0.8781, 0.9781], ["P", "2i", 0.1818, 0.2766, 0.8155], ["P", "2i", 0.4861, 0.7629, 0.5434], ["O", "2i", 0.022, 0.7271, 0.2421], ["O", "2i", 0.1678, 0.0948, 0.6714], ["O", "2i", 0.2554, 0.2797, 0.998], ["O", "2i", 0.3077, 0.4648, 0.8328], ["O", "2i", 0.2965, 0.143, 0.3758], ["O", "2i", 0.3938, 0.6512, 0.3355], ["O", "2i", 0.4121, 0.9204, 0.6001], ["O", "2i", 0.4232, 0.6239, 0.6123]], "relaxed_in": "r²SCAN+rVV10", "starting_structure": "a measured one from the Crystallography Open Database"}, "ground_state": {"method": "r²SCAN+rVV10", "program": "dft", "energy_above_hull_meV_per_atom": 71, "magnetic_order": "none"}, "notes_on_the_results": {"notes": ["Without the coupling, neither edge is a threefold level that lies clear of the other bands, so no split-off energy is given."]}, "run_times": {"this_property": ["r²SCAN single point, 2 runs (56 atoms): 10 s (3×3×3 k-mesh) and 28 s (96 k-points) on 16 vCPUs (AMD EPYC).", "r²SCAN single point with band energies, 2 runs (56 atoms, 3×3×3 k-mesh): 22 s (bands at 29 k-points) and 39 s (bands at 120 k-points) on 16 vCPUs (AMD EPYC).", "r²SCAN+SOC single point with band energies (56 atoms, 3×3×3 k-mesh, with a search for the band edges over many further k-points): 59 s on 16 vCPUs (AMD EPYC).", "Together these used 42 vCPU-minutes."]}}